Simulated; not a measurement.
{"formula": "Ba5Au2O8", "space_group": "I4/mmm", "property": "relaxed structure and formation energy", "method": {"name": "r²SCAN", "program": "our DFT code", "known_error": "On oxides and halides in our tests, it missed measured formation enthalpies by 0.07 eV per atom and volumes by 1% on average. Its competing phases and elements may have used any of our builds. Put on one zero, their energies agreed within 0.13 meV per atom in nine of ten, but about one magnetic run in fifty ended in another state."}, "notes": ["A learned potential took the relaxation's first steps, and DFT finished it. No distortion of lower symmetry was looked for, except any that an order of spins or orbitals brings, so the crystal may be unstable against one.", "The values with spin–orbit coupling rest on a further run, with no atom moved. All the others leave it out. In our tests on six compounds, our DFT code and VASP differed by 0.01 eV per atom on average in the coupling's effect on the formation energy.", "The hull is built from a list of measured and predicted phases of these elements, in the same method. Most of those were relaxed by a learned potential and then loosely by DFT, which in a few left the potential's cell as it was.", "In our tests the cohesive energies of 22 transition metals missed by 0.4 eV per atom on average, and a compound carries its elements' errors in proportion.", "A label such as Ba1 counts that element's sites, in the structure's order.", "The formation energy is relative to bcc Ba, fcc Au and O₂ molecules.", "Our list of phases has no other structure of this formula, so none was compared.", "In our tests on compounds of Rh, Ir, Pd, Pt or Au with oxygen or a halogen, the gap in r²SCAN was typically 30 to 50% narrower than HSE06's, which may itself be too wide."], "values": {"formation_energy_eV_per_atom": -2.121, "energy_above_hull_meV_per_atom": 0, "cohesive_energy_eV_per_atom": 4.77, "band_gap_eV": 1.67, "gap_is_direct": true, "least_direct_gap_eV": 1.67, "density_g_per_cm3": 7.63, "volume_Å3_per_atom": 17.53, "magnetic_order": "none", "formation_energy_with_spin_orbit_eV_per_atom": -2.135, "band_gap_with_spin_orbit_eV": 1.67, "least_direct_gap_with_spin_orbit_eV": 1.67, "dimensions_of_bonding": 3, "is_polar": false, "nearest_neighbours_Å": {"Au–O": 2.04, "Ba–O": 2.7}, "neighbours": {"Ba1": "8 O at 2.82 Å [BaO₈ cube]", "Ba2": "8 O (4 at 2.70 and 4 at 2.92 Å) [BaO₈ cube]", "Au": "4 O at 2.04 Å [AuO₄ square]", "O": "1 Au at 2.04 Å and 5 Ba (2 at 2.70, 1 at 2.82 and 2 at 2.92 Å)"}, "shortest_distances_of_other_pairs_Å": {"Ba–Ba": 3.4, "Au–Au": 3.5, "Ba–Au": 3.54}, "lowest_mixture_of_other_formulas": [{"formula": "Ba9Au2O12", "space_group": "Pnma", "share_of_atoms": 0.767, "formation_energy_eV_per_atom": -2.369, "structure_is_from": "the Materials Project"}, {"formula": "BaAu2O4", "space_group": "I4_1/a", "share_of_atoms": 0.233, "formation_energy_eV_per_atom": -1.218, "structure_is_from": "the Materials Project"}], "energy_above_that_mixture_meV_per_atom": -20}, "structure": {"cell": {"a": 8.662, "c": 7.01}, "sites": [["Ba", "2a", 0, 0, 0], ["Ba", "8h", 0.2775, 0.2775, 0], ["Au", "4d", 0, 0.5, 0.25], ["O", "16n", 0, 0.2647, 0.2352]], "relaxed_in": "r²SCAN", "before_relaxation": {"source": "a calculated one, made by putting other elements into a structure from the Materials Project or the Crystallography Open Database and relaxing it with the learned potential PET-OMat", "space_group": "I4/mmm", "cell": {"a": 8.783, "c": 7.127}, "sites": [["Ba", "2a", 0, 0, 0], ["Ba", "8h", 0.278, 0.278, 0], ["Au", "4d", 0, 0.5, 0.25], ["O", "16n", 0, 0.2651, 0.2358]]}}, "notes_on_the_results": {"notes": ["Through its 8 O, Ba1 shares faces with 4 Ba, edges with 8 Ba, and corners with 8 Au. Through its 8 O, Ba2 shares faces with 3 Ba, edges with 6 Ba and 4 Au, and corners with 8 Ba. Through its 4 O, Au shares edges with 8 Ba, and corners with 4 Ba.", "The relaxed crystal is itself among the listed phases, one built by analogy with a form of Sr₅Au₂O₈.", "No moments survive from a start with parallel spins.", "The band gap is direct, at the zone-boundary point k = (1, 0, 0). Here k is in the reciprocal axes of the conventional cell."]}, "run_times": {"relaxation_and_ground_state": ["The learned potential PET-MAD, first guess at the structure, which DFT may not use (15 atoms): 12 s on 4 vCPUs (Intel Xeon).", "Our DFT code, r²SCAN single point, 3 runs (15 atoms): from 6 s (3×3×3 k-mesh) to 14 s (192 k-points) on 4 vCPUs (AMD EPYC), summing to 33 s.", "Our DFT code, r²SCAN relaxation (15 atoms, 32 k-points, 5 steps): 17 s on 4 vCPUs (AMD EPYC).", "Our DFT code, r²SCAN single point with band energies, 2 runs (15 atoms, 32 k-points): 10 s (bands at 3 k-points) and 14 s (bands at 36 k-points) on 4 vCPUs (AMD EPYC).", "Our DFT code, r²SCAN+SOC single point with band energies (15 atoms, 3×3×3 k-mesh, bands at 9 k-points): 9 s on 16 vCPUs (AMD EPYC).", "Together these used 8.1 vCPU-minutes."]}}